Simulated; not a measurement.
{"formula": "BaRhIn2", "space_group": "Cmcm", "property": "shifts of the vibrations at Γ with pressure", "method": {"name": "harmonic modes at Γ, from force constants by perturbation theory in r²SCAN, in cells with 2% less and more volume, with the shape and atoms relaxed", "program": "The DFT code, with our own scripts for the modes and their slopes", "known_error": "In our only test on a metal, Sb, the slope was nearly twice the measured one, while in 14 insulators without moments, half of 62 measured slopes, all under 10 cm⁻¹ per GPa, were met within 0.4."}, "notes": ["A Grüneisen parameter is −d ln ν/d ln V, and a slope is that times the frequency over the bulk modulus, both at zero pressure and 0 K.", "In our tests, two codes' Grüneisen parameters differed by up to 0.15 for lines above 170 cm⁻¹, and mostly by up to 0.4 for those from 90 to 150, and none under 90 was compared. For a line near 90 cm⁻¹ that pressure softens fast, they were −5.9 and −4.4.", "In our tests on 20 non-magnetic metals in r²SCAN, 1.5 times the k-points along each axis changed the highest line's Grüneisen parameter by 3% or less in 18, and by 10 and 14% in the other two.", "The k-points can move a metal's low modes far: in our tests a denser mesh raised one by half in one metal, and made a large imaginary one real in another."], "caution": "Some of these results are doubtful; see the notes after them.", "values": {"highest_mode_slope_cm-1_per_GPa": 2.2, "highest_mode_gruneisen_parameter": 0.6, "least_gruneisen_parameter_of_modes_from_50_cm-1": 0.4, "modes": [{"frequency_cm-1": 62, "symmetry": "B1g", "allowed_in": "Raman", "gruneisen_parameter": 2.1, "slope_cm-1_per_GPa": 3.3, "kinetic_energy_and_motion": "Ba 90%"}, {"frequency_cm-1": 70, "symmetry": "B1u", "allowed_in": "infrared", "gruneisen_parameter": 1.9, "slope_cm-1_per_GPa": 3.3, "kinetic_energy_and_motion": "In 81%"}, {"frequency_cm-1": 74, "symmetry": "Ag", "allowed_in": "Raman", "gruneisen_parameter": 1.1, "slope_cm-1_per_GPa": 2.0, "kinetic_energy_and_motion": "Ba 57%, In 24%, Rh 18%"}, {"frequency_cm-1": 81, "symmetry": "B3u", "allowed_in": "infrared", "gruneisen_parameter": 2.4, "slope_cm-1_per_GPa": 4.7, "kinetic_energy_and_motion": "Ba 69%, Rh 19%"}, {"frequency_cm-1": 81, "symmetry": "B3g", "allowed_in": "Raman", "gruneisen_parameter": 0.8, "slope_cm-1_per_GPa": 1.7, "kinetic_energy_and_motion": "In 51%, Ba 48%"}, {"frequency_cm-1": 87, "symmetry": "Ag", "allowed_in": "Raman", "gruneisen_parameter": 1.9, "slope_cm-1_per_GPa": 4.0, "kinetic_energy_and_motion": "Rh 71%, In 17%"}, {"frequency_cm-1": 88, "symmetry": "B1g", "allowed_in": "Raman", "gruneisen_parameter": 0.4, "slope_cm-1_per_GPa": 0.9, "kinetic_energy_and_motion": "Rh 58%, In 33%"}, {"frequency_cm-1": 89, "symmetry": "B1u", "allowed_in": "infrared", "gruneisen_parameter": 2.0, "slope_cm-1_per_GPa": 4.4, "kinetic_energy_and_motion": "Ba 56%, In 33%"}, {"frequency_cm-1": 94, "symmetry": "B2u", "allowed_in": "infrared", "gruneisen_parameter": 2.4, "slope_cm-1_per_GPa": 5.5, "kinetic_energy_and_motion": "Rh 76%"}, {"frequency_cm-1": 96, "symmetry": "Au", "allowed_in": "neither Raman nor infrared", "gruneisen_parameter": 1.0, "slope_cm-1_per_GPa": 2.5, "kinetic_energy_and_motion": "In 100%"}, {"frequency_cm-1": 96, "symmetry": "B3g", "allowed_in": "Raman", "gruneisen_parameter": 1.6, "slope_cm-1_per_GPa": 3.9, "kinetic_energy_and_motion": "In 47%, Ba 36%, Rh 17%"}, {"frequency_cm-1": 111, "symmetry": "B2u", "allowed_in": "infrared", "gruneisen_parameter": 2.0, "slope_cm-1_per_GPa": 5.5, "kinetic_energy_and_motion": "Ba 58%, In 42%"}, {"frequency_cm-1": 111, "symmetry": "B3g", "allowed_in": "Raman", "gruneisen_parameter": 1.1, "slope_cm-1_per_GPa": 3.0, "kinetic_energy_and_motion": "In 75%, Ba 15%"}, {"frequency_cm-1": 117, "symmetry": "Ag", "allowed_in": "Raman", "gruneisen_parameter": 1.9, "slope_cm-1_per_GPa": 5.6, "kinetic_energy_and_motion": "In 76%, Ba 23%"}, {"frequency_cm-1": 137, "symmetry": "B2g", "allowed_in": "Raman", "gruneisen_parameter": 0.4, "slope_cm-1_per_GPa": 1.3, "kinetic_energy_and_motion": "In 100%"}, {"frequency_cm-1": 139, "symmetry": "B2u", "allowed_in": "infrared", "gruneisen_parameter": 0.8, "slope_cm-1_per_GPa": 2.6, "kinetic_energy_and_motion": "In 95%"}, {"frequency_cm-1": 144, "symmetry": "B3g", "allowed_in": "Raman", "gruneisen_parameter": 0.9, "slope_cm-1_per_GPa": 3.4, "kinetic_energy_and_motion": "Rh 73%, In 27%"}, {"frequency_cm-1": 145, "symmetry": "Ag", "allowed_in": "Raman", "gruneisen_parameter": 0.9, "slope_cm-1_per_GPa": 3.4, "kinetic_energy_and_motion": "In 83%"}, {"frequency_cm-1": 149, "symmetry": "B3u", "allowed_in": "infrared", "gruneisen_parameter": 0.7, "slope_cm-1_per_GPa": 2.5, "kinetic_energy_and_motion": "Rh 59%, In 39%"}, {"frequency_cm-1": 149, "symmetry": "B1u", "allowed_in": "infrared", "gruneisen_parameter": 0.8, "slope_cm-1_per_GPa": 2.9, "kinetic_energy_and_motion": "Rh 62%, In 37%"}, {"frequency_cm-1": 157, "symmetry": "B1g", "allowed_in": "Raman", "gruneisen_parameter": 0.6, "slope_cm-1_per_GPa": 2.2, "kinetic_energy_and_motion": "In 62%, Rh 37%"}], "bulk_modulus_GPa": 40, "percent_change_of_axes_for_1_percent_of_volume": {"a": 0.08, "b": 0.78, "c": 0.14}}, "structure": {"cell": {"a": 4.514, "b": 11.519, "c": 8.041}, "sites": [["Ba", "4c", 0, 0.0491, 0.25], ["Rh", "4c", 0, 0.7852, 0.25], ["In", "8f", 0, 0.3321, 0.0555]], "relaxed_in": "r²SCAN", "starting_structure": "a calculated one from the Materials Project"}, "ground_state": {"method": "r²SCAN", "program": "dft", "energy_above_hull_meV_per_atom": 0, "magnetic_order": "none"}, "notes_on_the_results": {"notes": ["If it's really a metal, free electrons largely hide the infrared lines.", "A separate calculation of its harmonic spectrum, by frozen waves, found no imaginary mode at its own wavevectors."]}, "run_times": {"this_property": ["r²SCAN relaxation in a fixed cell, 6 runs (8 atoms, 480 k-points): from 11 s (2 steps) to 21 s (4 steps) on 16 vCPUs (AMD EPYC), summing to 87 s.", "r²SCAN DFPT Γ-point phonons with their ground state, 3 runs (8 atoms, 480 k-points): 8.5 to 9.6 min each on 16 vCPUs (AMD EPYC), summing to 27 min.", "Together these used 7.5 vCPU-hours."]}}